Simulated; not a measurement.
{"formula": "UIr2Ge2", "space_group": "P4/nmm", "property": "altermagnetism and spin splitting", "method": {"name": "r²SCAN", "program": "dft", "known_error": "Its classing of a given order agreed with a second analysis for all 137 antiferromagnets in our tests, so it is as sure as the calculated order and structure."}, "notes": ["These values belong to the calculated collinear order, which may well not be the real one, and another order would have others.", "The values leave out spin–orbit coupling.", "The remaining notes are on the crystal's structure and ground state.", "A partly filled 5f shell has several states in r²SCAN, and a calculation can end in one that is up to 0.1 eV per atom above the lowest, with another gap and another ranking of the magnetic orders. In our tests, r²SCAN's volumes for metals with moments on uranium ran from 4% too small to 7% too large.", "The moments on uranium are the spins alone, without the orbital moment, which opposes the spin and is usually as large or larger. The real moments on uranium, and their order, may be quite different, and in many such metals they vanish.", "DFT can miss strong correlation in the 5f bands of uranium, so the real states at the Fermi level may be quite different.", "r²SCAN can give a metal moments that are too large, or that the real one lacks, and can choose the wrong order."], "values": {"is_altermagnet": false, "largest_spin_moment_within_a_sphere_μB": 2.34}, "structure": {"origin_choice": 2, "cell": {"a": 4.23, "c": 10.027}, "sites": [["U", "2c", 0.25, 0.25, 0.2545], ["Ir", "2a", 0.75, 0.25, 0], ["Ir", "2c", 0.25, 0.25, 0.628], ["Ge", "2b", 0.75, 0.25, 0.5], ["Ge", "2c", 0.25, 0.25, 0.8677]], "relaxed_in": "r²SCAN", "starting_structure": "a calculated one from the Materials Project"}, "ground_state": {"method": "r²SCAN", "program": "dft", "energy_above_hull_meV_per_atom": 0, "magnetic_order": "antiferromagnetic"}, "notes_on_the_results": {"notes": ["In the calculated order, spins are parallel out to 4.23 Å, and opposed in all of the U–U pairs at 5.76 Å and in all at 5.92 Å. The real crystal's pattern can be another.", "It isn't an altermagnet, since an inversion takes one spin's atoms to the other's, which makes the two spins' bands the same at every k-point. None of the orders that were searched is one."]}}